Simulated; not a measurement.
{"formula": "GeSi2As3", "space_group": "C2/m", "property": "self-trapping of a carrier as a small polaron", "of": {"carrier": "electron"}, "method": {"name": "r²SCAN+rVV10 supercell at one k-point, searched from several distortions in PBEsol, with the carrier's self-interaction avoided by taking its energy from an orbital of the distorted, neutral cell and its forces from a run with a twentieth of it", "program": "VASP 6.6.1, with our DFT code for the permittivities", "known_error": "In 34 cases in oxides and halides, of which only three were free holes, it agreed with measurement on whether a carrier traps itself."}, "notes": ["A starting distortion around a single atom was calculated for Ge, and for no other element.", "Only a few of the crystal's bonds and sites were distorted, so a trap elsewhere isn't ruled out."], "caution": "The crystal's structure or ground state is in some doubt; see the notes after the results.", "structure": {"cell": {"a": 16.132, "b": 3.707, "c": 9.63, "beta": 105.05}, "sites": [["Ge", "4i", 0.0682, 0, 0.0923], ["Si", "4i", 0.262, 0, 0.7066], ["Si", "4i", 0.3683, 0, 0.582], ["As", "4i", 0.0388, 0, 0.3325], ["As", "4i", 0.3344, 0, 0.3269], ["As", "4i", 0.3426, 0, 0.9507]], "relaxed_in": "r²SCAN+rVV10", "starting_structure": "a calculated one from the Open Quantum Materials Database"}, "values": {"trapping_energy_eV": 0.0}, "ground_state": {"method": "r²SCAN+rVV10", "program": "our DFT code", "energy_above_hull_meV_per_atom": 0, "magnetic_order": "none"}, "notes_on_the_results": {"notes": ["The supercell has 48 atoms, and its images lie 9.8 Å apart. In that cell, at one mean-value k-point, away from Γ, VASP relaxed four starting distortions with PBEsol, in which none bound the electron, and then the likeliest of them with r²SCAN+rVV10. In r²SCAN+rVV10, at that k-point, the undistorted cell's lowest empty orbital is 47% on As, 45% on Ge and 8% on Si, counting only what lies within spheres about the atoms, which would miss much of it if it is s-like.", "No self-trapped electron was found. From the likeliest starting structure it spread too far to count as localised in both functionals, even when the forces that it exerts on the atoms were artificially increased. So the trapping energy is given as 0. A large polaron, wider than the cell, isn't ruled out.", "The remaining notes are on the crystal's structure and ground state.", "At its size, the gap in r²SCAN+rVV10 is typically 20 to 40% too narrow, by our tests, and can be under half the real one."]}, "run_times": {"this_property": ["Our DFT code, r²SCAN single point, 2 runs (12 atoms): 7 s (36 k-points) and 13 s (144 k-points) on 4 vCPUs (AMD EPYC).", "Our DFT code, r²SCAN single point with band energies (12 atoms, 36 k-points, bands at 90 k-points): 5 s on 16 vCPUs (AMD EPYC).", "Our DFT code, r²SCAN single point with band energies, 2 runs (12 atoms, 36 k-points): 13 s (bands at 32 k-points) and 16 s (bands at 45 k-points) on 4 vCPUs (AMD EPYC).", "Our DFT code, r²SCAN DFPT Γ-point phonons, permittivity and Born charges with their ground state (12 atoms, 96 k-points, further k-points of its own for the field's response): 1.9 min on 16 vCPUs (AMD EPYC)."]}}